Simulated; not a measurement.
{"step": "CHOH* → CH* + OH*", "face": "Al₃Sc(111)", "about": "Part of a network of reactions for the thermal atomic layer deposition of Al3Sc on itself. The slab was cut from the crystal at rev-vdW-DF2's lattice (a = 4.094 Å), and is 7.3 Å thick, with its lowest 50% of atoms held and Al and Sc outermost. In rev-vdW-DF2 it had the lowest surface energy of 9 endings of 5 low-index faces that aren't polar, each in its smallest cell, at chemical potentials midway between those of the film's equilibria with its two neighbouring solids. In rev-vdW-DF2's tests of this slab with Cl, CO and an adatom, a finer k-mesh than the energies' moved an energy of adsorption by up to 0.03 eV (2.3%), a wider cell (where the site was the same) by 0.04 eV (2.8%), and more held layers by 0.11 eV (7.6%), where the percentages are of those energies' mean size.", "method": "Plane-wave PAW DFT in our DFT code. rev-vdW-DF2 made the structures and vibrations, from starts that learned potentials proposed, and r²SCAN+rVV10, optB88-vdW and RPBE are single points on those structures. optB88-vdW is close kin to rev-vdW-DF2, so their agreement shows little, and RPBE has no dispersion, so it binds large fragments too weakly. A star marks what is adsorbed. Each fragment is alone in its cell on a clean face, where a film that grows is crowded and rough. Energies are electronic, with no zero-point energy unless they say so. The slab is Al48Sc16, with its lowest 32 atoms held, in a cell of 1.16 nm² by 22.5 Å, with a dipole correction. Its k-mesh is 2×2 shifted for structures and 3×3 shifted for energies, which are extrapolated from a Gaussian smearing of 0.2 eV. Each energy had a search for lower electronic states. rev-vdW-DF2's also tested for a magnet, and the other methods have spin only where it found one. Wavenumbers are with the slab held still, so by the reduced mass the stretch of a bond to one of its atoms is too low, by up to about half where that atom is much the lighter. Reactants and products are each at their lowest found, and apart, from runs that aren't among those timed here. Atoms count as bonded within 1.22 times the sum of their covalent radii plus 0.1 Å, and hollows of different stacking aren't told apart.", "search": "The learned potential PET-MAD began 18 scans and 40 guesses with the bonds half made, and refined the lowest, which it also tried at 24 other places. Another learned potential climbed from 32 copies of the lowest tops. DFT tried 3 of the lowest paths, and a lower one may exist. Moves between sites and conformers are taken to be faster than the step. One calculator jumped between all these structures, which is the likely cause of any warning on its trajectory's energy.", "known_errors": ["Against 15 barriers of small molecules on Ru, Rh, Ir and NiAl, derived from measurements (three are those of functionals that match molecular beams, one of them RPBE), the mean absolute error was 0.41 eV (46% of the mean size) in rev-vdW-DF2, 0.50 (55%) in r²SCAN+rVV10, 0.35 (39%) in optB88-vdW and 0.16 (18%) in RPBE. On average rev-vdW-DF2 put the 7 from the gas 0.56 eV (77%) too low, the 5 splittings on the surface 0.29 eV (31%) too low and the 3 recombinations 0.28 eV (22%) too high. In rev-vdW-DF2, 29 differences between them of over 0.2 eV (0.87 on average) were 58% off, and 86% had the right sign. So rev-vdW-DF2 missed our pass mark (0.2 eV and 25%, with differences under 50% off and 85% right in sign). RPBE met it. Trends between faces are barely tested. No measured case had a halogen, a precursor or a large ligand, or was on Mo or a silicide.", "A random 162 steps were searched again on PET-MAD alone, about three times as hard and from another seed. In rev-vdW-DF2 its top was over 0.1 eV lower (about 14% of a typical barrier) in 24, and that much higher in 11. Only 10 of the lower ones were converged saddles that lead to the products, and those were at most 0.5 eV lower.", "As a test of the program alone, VASP made r²SCAN+rVV10 single points on the same structures for 1099 steps of smaller fragments without spin. Its barriers differed from our DFT code's by a mean 0.004 eV (0.6% of their mean size), and by at most 0.03."], "outcome": "The top is a saddle that was converged on DFT's forces, with a negative curvature along its mode. DFT relaxations from its two sides gave the structures before and after it. Those could stop at 0.05 eV/Å, so either may be a shelf and no true minimum.", "top_above_the_reactants_eV": {"rev-vdW-DF2": 0.38, "r²SCAN+rVV10": 0.47, "optB88-vdW": 0.32, "RPBE": 0.41, "range": "0.15 eV, 38% of their mean size (0.15 eV without RPBE)"}, "reaction_energy_eV": {"rev-vdW-DF2": -1.37, "r²SCAN+rVV10": -1.54, "optB88-vdW": -1.48, "RPBE": -1.16, "range": "0.38 eV, 27% of their mean size (0.17 eV without RPBE)", "signs": "agree"}, "rates": {"about": "By transition-state theory, at kT/h over the highest in free energy of the top and the two sides, with no tunnelling, diffusion or count of equivalent paths. Where two fragments meet, a constant is per site, and is to be multiplied by both coverages. The adsorbate's atoms vibrate harmonically on a rigid slab, with imaginary modes and those under 50 cm⁻¹ raised to that, which understates the entropy of what is loosely bound.", "°C": [200, 300, 400], "forward": {"rev-vdW-DF2_zero_point_change_to_the_top_eV": -0.07, "rev-vdW-DF2_prefactor_over_the_top_at_300_°C_per_s": "1.3e+13", "log10_rate_constant_per_s": {"rev-vdW-DF2": [9.7, 10.4, 10.8], "r²SCAN+rVV10": [8.8, 9.6, 10.2], "optB88-vdW": [10.4, 10.9, 11.3], "RPBE": [9.4, 10.1, 10.6], "range": [1.6, 1.3, 1.1], "range_without_RPBE": [1.6, 1.3, 1.1]}}, "backward": {"rev-vdW-DF2_zero_point_change_to_the_top_eV": 0.01, "rev-vdW-DF2_prefactor_over_the_top_at_300_°C_per_s": "9.9e+12", "log10_rate_constant_per_s": {"rev-vdW-DF2": [-5.7, -2.5, -0.1], "r²SCAN+rVV10": [-8.5, -4.7, -2.0], "optB88-vdW": [-6.3, -2.9, -0.5], "RPBE": [-3.8, -0.9, 1.2], "range": [4.7, 3.8, 3.2], "range_without_RPBE": [2.8, 2.2, 1.9]}}}, "in_rev-vdW-DF2": {"apart": {"CHOH*": "C to 2 Al and 1 Sc; O to 1 Sc", "CH*": "C to 3 Al and 1 Sc", "OH*": "O to 2 Al and 1 Sc"}, "along_the_path": {"before": {"eV_against_the_top_on_the_structures_mesh": -0.36, "parting_C1–O3_Å": 1.49, "bonded": "C to 2 Al and 1 Sc; O to 1 Sc"}, "top": {"eV_against_the_top_on_the_structures_mesh": 0.0, "parting_C1–O3_Å": 1.97, "bonded": "C to 2 Al and 1 Sc; O to 1 Sc"}, "after": {"eV_against_the_top_on_the_structures_mesh": -0.95, "parting_C1–O3_Å": 3.35, "bonded": "C to 3 Al and 1 Sc; O to 1 Sc"}}, "at_the_top": {"bonds_to_the_slab_Å": {"C1–Al(s)": [2.02, 2.02], "C1–Sc(s)": [2.38], "O3–Sc(s)": [2.02]}, "own_bonds_Å": {"C1–H2": 1.09, "O3–H4": 0.97}, "bader_charge_e": -1.76, "bader_charges_e": {"C1": -1.35, "H2": 0.07, "O3": -1.03, "H4": 0.55}, "work_function_eV": {"clean": 4.43, "with_it": 4.26}, "d_band_centre_of_the_bonded_atoms_when_clean_eV": 1.95, "largest_move_of_a_slab_atom_Å": 0.22, "wavenumbers_cm-1": "363i 113 197 409 432 446 481 688 700 911 3062 3666", "structure_Å": "C1 0.00 0.00 1.15; H2 -0.38 -0.26 2.14; O3 1.57 0.83 2.00; H4 1.17 1.55 2.53; Sc(s) 1.82 1.03 0.01; Al(s) -1.13 1.17 -0.05; Al(s) 0.46 -1.59 -0.02"}}, "run_times": ["a search for a fragment's poses with the learned potential PET-MAD (68 atoms): 96 s on 16 vCPUs (AMD EPYC).", "a search for a step's saddles with the learned potential PET-MAD (68 atoms): 364 s on 16 vCPUs (AMD EPYC).", "rev-vdW-DF2 search for a saddle and its ends in our DFT code, with the learned potential PET-MAD choosing the steps, 2 runs (68 atoms): 543 to 793 s each on 16 vCPUs (Intel Xeon).", "rev-vdW-DF2 relaxation of a slab in our DFT code (64 atoms): 17 s on 16 vCPUs (AMD EPYC).", "rev-vdW-DF2 single point on a slab in our DFT code, with a search for lower electronic states, 3 runs (64 to 68 atoms): 12 to 123 s each on 16 vCPUs (AMD EPYC).", "r²SCAN+rVV10 single point on a slab in our DFT code, with a search for lower electronic states, 2 runs (64 to 68 atoms): 56 to 69 s each on 16 vCPUs (AMD EPYC).", "optB88-vdW single point on a slab in our DFT code, with a search for lower electronic states, 2 runs (64 to 68 atoms): 29 to 59 s each on 16 vCPUs (AMD EPYC, Intel Xeon).", "RPBE single point on a slab in our DFT code, with a search for lower electronic states, 2 runs (64 to 68 atoms): 25 to 57 s each on 16 vCPUs (AMD EPYC, Intel Xeon).", "searches for saddles and their ends with a learned potential, and not DFT (68 atoms): 13 s on one shared H100.", "rev-vdW-DF2 force constants of an adsorbate by finite differences in our DFT code (68 atoms): 221 s on 16 vCPUs (AMD EPYC)."]}